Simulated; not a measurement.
{"formula": "CuMnP2Se6", "space_group": "C2", "property": "electric field gradients and quadrupole couplings", "method": {"name": "r²SCAN+rVV10", "program": "dft", "known_error": "In our tests on 74 crystals, none a known magnet or with a U, 83 quadrupole couplings lay typically 10% from the measured ones, but small ones can be far off, and in four salts with nearly degenerate d orbitals Fe's Mössbauer splittings were mostly 1.6 to 3 times too large."}, "notes": ["The gradients are for atoms at rest. Vzz is the tensor's principal value of largest size. A coupling is the size of eQVzz/h, for the isotope's tabulated quadrupole moment Q (Stone, IAEA, INDC(NDS)-0833, 2021). A site's number counts its element's sites in the structure's order.", "The gradients are those of the magnetic state, whose order, uneven filling of the orbitals or slight distortion can give a site a gradient or an asymmetry that the structure's symmetry forbids. Where it makes a site's atoms differ, the largest is given. An NQR line leaves out the hyperfine field of that order, which would split it.", "The remaining notes are on the crystal's structure and ground state.", "Without a U, r²SCAN+rVV10 can turn an insulating sulfide or selenide with moments into a metal, as r²SCAN did GaV₄S₈ in our tests, though most such metals had no gap in HSE06 either.", "r²SCAN+rVV10 can give a metal moments that are too large, or that the real one lacks, and can choose the wrong order."], "caution": "Some of these results are doubtful; see the notes after them.", "structure": {"cell": {"a": 6.208, "b": 10.903, "c": 6.951, "beta": 105.96}, "sites": [["Cu", "2a", 0, 0, 0], ["Mn", "2a", 0, 0.6743, 0], ["P", "4c", 0.0552, 0.3392, 0.1659], ["Se", "4c", 0.2422, 0.8413, 0.2526], ["Se", "4c", 0.256, 0.5079, 0.2425], ["Se", "4c", 0.2524, 0.6702, 0.7497]], "relaxed_in": "r²SCAN+rVV10", "starting_structure": "a calculated one, made by putting other elements into a structure from the Materials Project or the Crystallography Open Database and relaxing it with the learned potential PET-OMat"}, "values": {"sites": {"Cu": {"Vzz_1e21_V_per_m2": 3.79, "asymmetry": 0.01, "Vzz_axis": "towards a neighbouring Se", "isotope": "63Cu", "quadrupole_coupling_size_MHz": 20.2, "highest_NQR_line_MHz": 10.1}, "Mn": {"Vzz_1e21_V_per_m2": -1.12, "asymmetry": 0.45, "isotope": "55Mn", "quadrupole_coupling_size_MHz": 8.9, "highest_NQR_line_MHz": 2.57}, "P": {"Vzz_1e21_V_per_m2": -0.68, "asymmetry": 0.46}, "Se1": {"Vzz_1e21_V_per_m2": 42.1, "asymmetry": 0.04}, "Se2": {"Vzz_1e21_V_per_m2": 41.5, "asymmetry": 0.21}, "Se3": {"Vzz_1e21_V_per_m2": 42.2, "asymmetry": 0.1}}}, "ground_state": {"method": "r²SCAN+rVV10", "program": "dft", "energy_above_hull_meV_per_atom": 3, "magnetic_order": "ferromagnetic"}, "notes_on_the_results": {"notes": ["By Löwdin's projections, Cu's d orbitals hold 9.69 electrons, and dxy + dx²−y² − (dxz + dyz)/2 − dz² is +0.12, with z along the axis of Vzz. These counts move charge from anions to cations, so they compare only between sites with like neighbours, and to about 0.03 electron. A positive imbalance makes Vzz more positive, but uneven p orbitals, which aren't counted, often outweigh it.", "At Mn, P, Se1, Se2 and Se3, a coarser mesh of k-points may change the gradient by up to a quarter, or by 0.04 × 10²¹ V/m² where it is small."]}, "run_times": {"this_property": ["r²SCAN+rVV10 single point with electric field gradients, 2 runs (10 atoms, spin-polarised): 3.1 min (900 k-points) and 5.7 min (1,859 k-points) on 16 vCPUs (AMD EPYC).", "r²SCAN+rVV10 single point (10 atoms, 8×8×8 k-mesh, spin-polarised): 2.4 min on 16 vCPUs (AMD EPYC).", "Together these used 3.0 vCPU-hours."]}}